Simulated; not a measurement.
{"formula": "C4H6N6O5", "space_group": "P2_1", "property": "orbital make-up of the electronic states", "method": {"name": "r²SCAN+rVV10, with Löwdin's projections of the states", "program": "our DFT code", "known_error": "In our tests on 61 crystals, our DFT code and VASP agreed within 0.05 eV on a centre and 1 point on a share nine times in ten, but another choice of orbitals often changes a share by 10 to 60% of itself, and typically moves a centre by 0.1 eV, or by 0.3 for an early metal's d and 0.7 for a metal's p."}, "notes": ["Our DFT code projects the states on free atoms' orbitals, made orthogonal by Löwdin's method, and our own script averages over energy, so counts and shares are approximate.", "A shell's centre is the mean energy of the middle 80% of its filled states, over all its element's atoms, and its marks are the means around their 10% and 90% points. Its count includes its share of the bonds, so a formally empty shell has one too.", "What a shell has below the lowest energy that is counted, as in the 2s bands of N, O and F, is left out, so its count can be short.", "Energies are from the valence-band top, and states are counted down to −12 eV. A shell may have gaps between its marks, so its centre is a mean and needn't be a level. Weight in a distant band can pull a mark far out, and the centre too.", "The shares of the highest filled and the lowest empty state are means over any states that are degenerate with them. Those within 0.3 eV can differ, since a flatter band nearby can outweigh that state.", "The rest of the states lies in shells that aren't named, such as most elements' outer s, or in no orbital, as between the atoms.", "The remaining notes are on the crystal's structure and ground state.", "In a crystal of molecules, the gap in r²SCAN+rVV10 was typically 35 to 45% narrower than by G₀W₀ in our tests."], "values": {"filled_shells": {"C 2p": {"electrons_per_atom": 2.4, "centre_eV": -5.63, "lower_mark_eV": -9.6, "upper_mark_eV": -2.4}, "H 1s": {"electrons_per_atom": 0.6, "centre_eV": -5.46, "lower_mark_eV": -9.1, "upper_mark_eV": -2.3}, "O 2p": {"electrons_per_atom": 4.4, "centre_eV": -3.25, "lower_mark_eV": -8.1, "upper_mark_eV": -0.9}, "N 2p": {"electrons_per_atom": 2.8, "centre_eV": -5.82, "lower_mark_eV": -9.9, "upper_mark_eV": -0.9}}, "shares_within_0.3_eV_of_the_valence_band_top_percent": {"N 2p": 48, "O 2p": 35, "C 2p": 14, "H 1s": 2, "the rest": 2}, "shares_within_0.3_eV_of_the_conduction_band_bottom_percent": {"N 2p": 48, "O 2p": 46, "C 2p": 3, "the rest": 3}, "shares_of_the_highest_filled_state_percent": {"N 2p": 49, "O 2p": 34, "C 2p": 14, "H 1s": 2, "the rest": 2}, "shares_of_the_lowest_empty_state_percent": {"N 2p": 47, "O 2p": 47, "C 2p": 3, "the rest": 3}}, "structure": {"cell": {"a": 6.523, "b": 5.379, "c": 11.363, "beta": 96.71}, "sites": [["C", "2a", 0.029, 0, 0.1525], ["C", "2a", 0.0387, 0.8809, 0.7229], ["C", "2a", 0.2543, 0.7143, 0.8992], ["C", "2a", 0.3465, 0.994, 0.6125], ["H", "2a", 0.1191, 0.3637, 0.3184], ["H", "2a", 0.0695, 0.07, 0.753], ["H", "2a", 0.3055, 0.0797, 0.526], ["H", "2a", 0.3695, 0.4223, 0.0158], ["H", "2a", 0.3658, 0.1339, 0.6818], ["H", "2a", 0.4897, 0.8916, 0.6123], ["O", "2a", 0.0193, 0.4708, 0.6038], ["O", "2a", 0.2659, 0.577, 0.4991], ["O", "2a", 0.2866, 0.7163, 0.1905], ["O", "2a", 0.3455, 0.0999, 0.2461], ["O", "2a", 0.3862, 0.8768, 0.9063], ["N", "2a", 0.0765, 0.3614, 0.9264], ["N", "2a", 0.0673, 0.7176, 0.8259], ["N", "2a", 0.1554, 0.615, 0.5773], ["N", "2a", 0.185, 0.8257, 0.6407], ["N", "2a", 0.2349, 0.9332, 0.2003], ["N", "2a", 0.2515, 0.4905, 0.9564]], "relaxed_in": "r²SCAN+rVV10", "starting_structure": "a measured one from the Crystallography Open Database"}, "ground_state": {"method": "r²SCAN+rVV10", "program": "our DFT code", "energy_above_hull_meV_per_atom": 520, "magnetic_order": "none"}, "notes_on_the_results": {"notes": ["The remaining notes are on the crystal's structure and ground state.", "Its volume ends 6% smaller than in the measured structure from which it began. The calculation leaves out thermal and zero-point expansion."]}, "run_times": {"this_property": ["Our DFT code, r²SCAN+rVV10 single point with density of states (42 atoms, 60 k-points, 495-point k-mesh for the density of states): 2.7 min on 16 vCPUs (Intel Xeon)."]}}